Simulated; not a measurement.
{"formula": "Y6InAl5", "space_group": "Immm", "property": "electric field gradients and quadrupole couplings", "method": {"name": "r²SCAN", "program": "dft", "known_error": "In our tests on 74 crystals, 83 quadrupole couplings of various elements lay typically 10% from the measured ones, and within 25% four times in five, though small ones can be far off."}, "notes": ["The gradients are for atoms at rest. Vzz is the tensor's principal value of largest size. A coupling is the size of eQVzz/h, for the isotope's tabulated quadrupole moment Q (Stone, IAEA, INDC(NDS)-0833, 2021). A site's number counts its element's sites in the structure's order.", "Spin–orbit coupling is left out, which can move the gradients at and beside In. In our tests it moved some heavy elements' by next to nothing, and Bi's in Bi₂Se₃ by over half."], "caution": "Some of these results are doubtful; see the notes after them.", "structure": {"cell": {"a": 5.144, "b": 7.237, "c": 15.428}, "sites": [["Y", "4g", 0, 0.2552, 0], ["Y", "8l", 0, 0.2475, 0.3311], ["In", "2b", 0, 0.5, 0.5], ["Al", "2c", 0.5, 0.5, 0], ["Al", "4i", 0, 0, 0.1648], ["Al", "4j", 0.5, 0, 0.3335]], "relaxed_in": "r²SCAN", "starting_structure": "a calculated one from the Alexandria database"}, "values": {"sites": {"Y1": {"Vzz_1e21_V_per_m2": -0.31, "asymmetry": 0.5}, "Y2": {"Vzz_1e21_V_per_m2": 0.22, "asymmetry": 0.18}, "In": {"Vzz_1e21_V_per_m2": 0.25, "asymmetry": 0.54, "isotope": "115In", "quadrupole_coupling_size_MHz": 4.72, "highest_NQR_line_MHz": 0.768}, "Al1": {"Vzz_1e21_V_per_m2": 0.21, "asymmetry": 0.55, "Vzz_axis": "along c", "isotope": "27Al", "quadrupole_coupling_size_MHz": 0.736, "highest_NQR_line_MHz": 0.21}, "Al2": {"Vzz_1e21_V_per_m2": -0.12, "asymmetry": 0.07, "Vzz_axis": "along c", "isotope": "27Al", "quadrupole_coupling_size_MHz": 0.429, "highest_NQR_line_MHz": 0.129}, "Al3": {"Vzz_1e21_V_per_m2": 0.05, "asymmetry": 0.55, "Vzz_axis": "along b", "isotope": "27Al", "quadrupole_coupling_size_MHz": 0.162, "highest_NQR_line_MHz": 0.046}}}, "ground_state": {"method": "r²SCAN", "program": "dft", "energy_above_hull_meV_per_atom": 58, "magnetic_order": "none"}, "notes_on_the_results": {"notes": ["At Al1, a coarser mesh of k-points changes the gradient by 7%.", "At Al3, a coarser mesh of k-points changes the gradient by 23%.", "By Löwdin's projections, Al1's p orbital along the axis of Vzz holds 0.76 electrons, and the two across it 0.77 each on average; Al2's p orbital along the axis of Vzz holds 0.77 electrons, and the two across it 0.76 each on average; Al3's p orbital along the axis of Vzz holds 0.77 electrons, and the two across it 0.77 each on average. These counts move charge from anions to cations, so they compare only between sites with like neighbours, and to about 0.03 electron. In our tests an imbalance of under 0.2 electron followed the gradient poorly.", "At Y1, Y2 and In, a coarser mesh of k-points may change the gradient by up to a quarter, or by 0.04 × 10²¹ V/m² where it is small."]}, "run_times": {"this_property": ["r²SCAN single point with electric field gradients, 2 runs (12 atoms): 7 s (320 k-points) and 11 s (648 k-points) on 16 vCPUs (AMD EPYC).", "r²SCAN single point (12 atoms, 320 k-points): 8 s on 16 vCPUs (AMD EPYC).", "Together these used 6.9 vCPU-minutes."]}}